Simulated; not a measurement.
{"material": "PdIn on 3C-SiC(110)", "family": "contacts to silicon carbide", "design": {"semiconductor": "3C-SiC", "face": "(110)", "contact": "PdIn"}, "name": "PdIn on 3C-SiC(110)", "semiconductor": "3C-SiC", "semiconductor_face": "(110)", "contact": "PdIn", "contact_structure": "CsCl type", "contact_space_group": "Pm-3m", "spin": "none, so any magnetic order is left out", "terminating_element": null, "segregated_element": null, "method": "Periodic cells of alternating semiconductor and contact, each with two interfaces and its own orientation of the contact, which takes the strain. The learned potential PET-MAD chose each cell's endings and arrangement. Our DFT code then relaxed all but the semiconductor's middle in r²SCAN (PAW, 480 eV). A barrier joins r²SCAN's Fermi level to the bulk's HSE06 band edges through the electrostatic potential in that middle, with spin–orbit coupling in the valence edge. It and the interface energy are means of the cell's two interfaces. The interface energy is against the bulk semiconductor and the strained contact, whose strain energy is the learned potential's, at the chemical potentials given, which are in the middle of any range that is left free, and against the pure element for any added atoms. That with no reservoir has each cell at the potentials that favour it least, of those that the two crystals allow. A relaxation has settled once its forces are under 0.12 eV/Å and the next step promises under 0.03 eV, or once they are under 0.35 eV/Å and two steps have gained under 0.03 eV.", "check_against_measurements": {"summary": "This method failed its comparison with measurements on such contacts. Against 8 published barriers of cleanly laid or reacted contacts on bare 6H-SiC, it was 0.39 eV off (root mean square), and 0.18 eV too high on average. Seven more, on oxygen-covered 3C-SiC, were 0.71 eV too low. Over all 15, the difference between two contacts was 0.51 eV off, which is worse than the 0.41 eV of predicting none, and had the right sign in only 12 of 23 pairs that differ by 0.2 eV or more. Most compounds, and interface energies, are unchecked. The calculated gaps are 0.11 to 0.14 eV under the measured ones in Hara's thesis (Kyoto University). So these values are this method's, and aren't known to be a real contact's.", "properties": {}}, "notes": ["every interface is clean and at 0 K; the search lets the outer 3 to 4 Å of each crystal mix, which for a reactive metal can take up most or all of the contact, as that may be only 11 Å thick", "the search is short and can miss the lowest arrangement, and the barriers have no image lowering or band bending", "the k-mesh is shifted to leave out the zone's centre, so states at a band's very edge aren't sampled; a negative barrier means that the Fermi level lies in the band, and its size is rough", "VASP supplied the band edges' small steps from the k-mesh to the true extrema, and the spin–orbit shift"], "electron_barrier_eV": 0.87, "hole_barrier_eV": 1.35, "hse06_band_gap_eV": 2.22, "interface_energy_J_per_m2": 1.82, "interface_energy_with_no_reservoir_J_per_m2": 2.18, "values_are": "means over the cells", "cells_without_a_result": 0, "barrier_standard_error_eV": 0.19, "barrier_standard_error_is": "from the 0.27 eV by which such a contact's cells usually scatter", "chemical_potentials_against_the_elements_eV": {"Si": -0.36, "C": -0.36, "Pd": -0.57, "In": -0.57}, "cells": [{"contact_face": "(100)", "contact_strains_percent": [5.3, -0.7], "area_angstrom2": 67.0, "formula": "C61In24Pd32Si65", "electron_barrier_eV": 0.81, "hole_barrier_eV": 1.41, "interface_energy_J_per_m2": 2.0, "k_mesh": [4, 4, 1], "largest_force_eV_per_angstrom": 0.069, "relaxation_settled": true, "thickest_mixed_layer_angstrom": 0.0, "contact_atoms": 56, "contact_atoms_over_3.6_angstrom_from_the_semiconductors": 36, "structure_from_the_learned_potential": {"lattice_angstrom": [[-6.157, 4.354, 0.0], [-3.079, -8.707, 0.0], [-3.079, -0.01, 34.743]], "species": ["Pd", "Pd", "Pd", "Pd", "Pd", "Pd", "In", "In", "In", "In", "In", "In", "Pd", "Pd", "Pd", "Pd", "Pd", "Pd", "Pd", "Si", "Si", "Si", "Si", "C", "C", "C", "Si", "Si", "Si", "C", "C", "Si", "Si", "C", "C", "Si", "C", "C", "C", "Si", "Si", "C", "Si", "C", "C", "Si", "Si", "Si", "C", "Si", "C", "Si", "C", "Si", "C", "Si", "C", "Si", "C", "Si", "C", "Si", "C", "Si", "C", "Si", "C", "Si", "C", "Si", "C", "Si", "C", "Si", "C", "Si", "C", "Si", "C", "Si", "C", "Si", "C", "Si", "C", "Si", "C", "Si", "C", "Si", "C", "Si", "C", "Si", "C", "Si", "C", "Si", "C", "Si", "C", "Si", "C", "Si", "C", "Si", "C", "Si", "C", "Si", "C", "Si", "C", "Si", "C", "Si", "C", "Si", "C", "Si", "C", "Si", "C", "Si", "C", "Si", "C", "Si", "C", "C", "Si", "Si", "C", "C", "C", "Si", "Si", "C", "C", "Si", "C", "Si", "Si", "Si", "Si", "Pd", "Pd", "Pd", "Pd", "Pd", "Pd", "Pd", "In", "In", "In", "In", "In", "In", "Pd", "Pd", "Pd", "Pd", "Pd", "Pd", "In", "In", "In", "In", "In", "In", "Pd", "Pd", "Pd", "Pd", "Pd", "Pd", "In", "In", "In", "In", "In", "In"], "cartesian_positions_angstrom": [[-3.714, -0.557, -15.128], [-4.922, -5.066, -15.098], [-3.292, -8.001, -14.99], [-6.572, -2.101, -15.035], [-1.934, -3.558, -14.973], [-5.134, 2.283, -14.856], [-4.304, -2.862, -13.517], [-2.676, -5.827, -13.447], [-2.596, 1.51, -13.488], [-7.113, -4.203, -13.344], [-5.765, 0.108, -13.232], [-0.655, -1.15, -12.762], [-3.26, -0.773, -12.306], [-1.995, -3.437, -12.116], [-4.744, -5.08, -11.89], [-6.998, -1.674, -11.497], [-4.401, 2.562, -11.492], [-4.683, -7.58, -10.791], [-4.566, -2.684, -10.653], [-8.977, -4.475, -10.116], [-6.218, -4.435, -10.074], [-3.339, -0.198, -10.037], [-3.075, -4.37, -10.024], [-7.612, -3.215, -10.012], [-4.696, 1.039, -9.948], [-1.572, -3.321, -9.957], [-6.222, -0.002, -9.935], [-4.622, -6.566, -8.547], [-1.534, -2.161, -8.521], [-3.097, -5.473, -8.499], [-6.136, 3.264, -8.495], [-7.689, -2.19, -8.478], [-4.621, 2.144, -8.471], [-6.151, -5.465, -8.483], [-3.069, -1.09, -8.417], [-4.634, -2.125, -8.397], [-6.181, -1.085, -8.388], [-4.612, -7.622, -6.961], [-1.542, -3.25, -6.944], [-3.074, -8.71, -6.952], [-3.073, -4.357, -6.95], [-4.621, -3.285, -6.93], [-6.162, -4.368, -6.942], [-7.698, -3.273, -6.932], [-4.616, 1.093, -6.904], [-3.077, 0.016, -6.912], [-6.163, 0.019, -6.892], [-4.619, -2.178, -5.384], [-6.154, -5.443, -5.392], [-4.619, 2.184, -5.381], [-6.158, -1.092, -5.374], [-1.543, -2.174, -5.393], [-3.074, -5.441, -5.402], [-4.614, -6.53, -5.403], [-3.08, -1.087, -5.384], [-7.695, -2.183, -5.391], [-6.162, 3.27, -5.397], [-3.079, 0.0, -3.848], [-4.618, -3.265, -3.848], [-6.157, -4.354, -3.848], [-4.618, 1.088, -3.848], [0.0, 0.0, -3.848], [-1.539, -3.265, -3.848], [-3.079, -4.354, -3.848], [-1.539, 1.088, -3.848], [-6.157, 0.0, -3.848], [-7.696, -3.265, -3.848], [-4.618, -6.531, -2.309], [-3.079, -1.088, -2.309], [-4.618, -2.177, -2.309], [-6.157, -5.442, -2.309], [-7.696, -2.177, -2.309], [-6.157, 3.265, -2.309], [-1.539, -2.177, -2.309], [-3.079, -5.442, -2.309], [-4.618, 2.177, -2.309], [-6.157, -1.088, -2.309], [-3.079, -4.354, -0.77], [-1.539, 1.088, -0.77], [-3.079, 0.0, -0.77], [-4.618, -3.265, -0.77], [-6.157, 0.0, -0.77], [-7.696, -3.265, -0.77], [0.0, 0.0, -0.77], [-1.539, -3.265, -0.77], [-6.157, -4.354, -0.77], [-4.618, 1.088, -0.77], [-1.539, -2.177, 0.77], [-3.079, -5.442, 0.77], [-4.618, -6.531, 0.77], [-3.079, -1.088, 0.77], [-4.618, 2.177, 0.77], [-6.157, -1.088, 0.77], [-7.696, -2.177, 0.77], [-6.157, 3.265, 0.77], [-4.618, -2.177, 0.77], [-6.157, -5.442, 0.77], [0.0, 0.0, 2.309], [-1.539, -3.265, 2.309], [-3.079, -4.354, 2.309], [-1.539, 1.088, 2.309], [-6.157, -4.354, 2.309], [-4.618, 1.088, 2.309], [-6.157, 0.0, 2.309], [-7.696, -3.265, 2.309], [-3.079, 0.0, 2.309], [-4.618, -3.265, 2.309], [-7.696, -2.177, 3.848], [-6.157, 3.265, 3.848], [-1.539, -2.177, 3.848], [-3.079, -5.442, 3.848], [-4.618, -2.177, 3.848], [-6.157, -5.442, 3.848], [-4.618, 2.177, 3.848], [-6.157, -1.088, 3.848], [-4.618, -6.531, 3.848], [-3.079, -1.088, 3.848], [-6.154, 0.015, 5.372], [-7.699, -3.287, 5.389], [-0.005, -0.014, 5.399], [-1.537, -3.262, 5.368], [-3.074, -0.005, 5.406], [-4.622, -3.252, 5.4], [-6.152, -4.36, 5.405], [-4.612, 1.086, 5.413], [-3.085, -4.334, 5.359], [-1.542, 1.08, 5.388], [-7.71, -2.13, 6.858], [-3.101, -5.444, 6.85], [-6.147, -1.091, 6.876], [-1.542, -2.21, 6.933], [-4.611, -6.547, 6.937], [-6.15, 3.24, 6.94], [-3.059, -1.092, 6.95], [-6.174, -5.476, 6.954], [-4.621, 2.141, 6.998], [-4.614, -2.164, 6.979], [-4.648, -3.325, 8.414], [-1.618, -3.318, 8.409], [-3.142, -4.359, 8.394], [-4.533, -7.573, 8.47], [-6.153, -4.372, 8.48], [-6.415, -0.199, 8.496], [-0.059, -0.085, 8.53], [-2.82, -0.125, 8.572], [-7.645, -2.691, 9.112], [-4.68, 1.13, 9.241], [-1.322, -1.797, 9.952], [-3.922, -6.029, 9.952], [-7.83, -5.082, 10.355], [-5.074, -3.442, 10.572], [-6.332, -0.78, 10.762], [-3.73, -1.163, 11.229], [-2.68, -4.25, 11.681], [-0.958, 0.149, 11.797], [-5.668, 1.5, 11.94], [-5.757, -5.83, 11.904], [-7.383, -2.866, 11.973], [-2.039, -2.08, 13.321], [-5.008, -3.561, 13.426], [-3.493, -6.459, 13.494], [-3.286, 0.699, 13.45], [-8.013, -5.07, 13.551], [-6.8, -0.564, 13.585], [-2.821, -4.216, 15.016], [-7.325, -2.832, 15.037], [-5.738, -5.757, 15.044], [-1.111, -0.003, 15.028], [-5.818, 1.515, 15.049], [-4.361, -1.328, 14.9], [-3.449, -6.492, 16.599], [-7.982, -5.057, 16.598], [-3.427, 0.735, 16.596], [-2.164, -2.048, 16.603], [-6.691, -0.612, 16.6], [-5.038, -3.462, 16.6], [-2.819, -4.219, 18.185], [-7.328, -2.833, 18.16], [-5.736, -5.763, 18.151], [-1.112, -0.005, 18.173], [-5.821, 1.516, 18.147], [-4.361, -1.329, 18.295]]}, "structure_relaxed_in_r2scan": {"lattice_angstrom": [[-6.157, 4.354, 0.0], [-3.079, -8.707, 0.0], [-3.082, -0.015, 34.726]], "species": ["Pd", "Pd", "Pd", "Pd", "Pd", "Pd", "In", "In", "In", "In", "In", "In", "Pd", "Pd", "Pd", "Pd", "Pd", "Pd", "Pd", "Si", "Si", "Si", "Si", "C", "C", "C", "Si", "Si", "Si", "C", "C", "Si", "Si", "C", "C", "Si", "C", "C", "C", "Si", "Si", "C", "Si", "C", "C", "Si", "Si", "Si", "C", "Si", "C", "Si", "C", "Si", "C", "Si", "C", "Si", "C", "Si", "C", "Si", "C", "Si", "C", "Si", "C", "Si", "C", "Si", "C", "Si", "C", "Si", "C", "Si", "C", "Si", "C", "Si", "C", "Si", "C", "Si", "C", "Si", "C", "Si", "C", "Si", "C", "Si", "C", "Si", "C", "Si", "C", "Si", "C", "Si", "C", "Si", "C", "Si", "C", "Si", "C", "Si", "C", "Si", "C", "Si", "C", "Si", "C", "Si", "C", "Si", "C", "Si", "C", "Si", "C", "Si", "C", "Si", "C", "Si", "C", "C", "Si", "Si", "C", "C", "C", "Si", "Si", "C", "C", "Si", "C", "Si", "Si", "Si", "Si", "Pd", "Pd", "Pd", "Pd", "Pd", "Pd", "Pd", "In", "In", "In", "In", "In", "In", "Pd", "Pd", "Pd", "Pd", "Pd", "Pd", "In", "In", "In", "In", "In", "In", "Pd", "Pd", "Pd", "Pd", "Pd", "Pd", "In", "In", "In", "In", "In", "In"], "cartesian_positions_angstrom": [[-3.649, -0.547, -15.115], [-4.966, -5.06, -15.085], [-3.371, -8.008, -14.964], [-6.584, -2.044, -14.979], [-1.893, -3.532, -14.975], [-5.107, 2.298, -14.81], [-4.3, -2.85, -13.549], [-2.709, -5.803, -13.447], [-2.618, 1.518, -13.468], [-7.146, -4.157, -13.306], [-5.749, 0.123, -13.202], [-0.679, -1.161, -12.77], [-3.277, -0.778, -12.283], [-2.022, -3.458, -12.081], [-4.804, -5.087, -11.939], [-6.978, -1.708, -11.571], [-4.468, 2.555, -11.521], [-4.637, -7.598, -10.783], [-4.589, -2.719, -10.664], [-8.951, -4.488, -10.11], [-6.229, -4.451, -10.078], [-3.317, -0.156, -10.02], [-3.103, -4.368, -9.994], [-7.602, -3.205, -9.998], [-4.7, 1.04, -9.936], [-1.577, -3.35, -9.932], [-6.224, -0.029, -9.963], [-4.623, -6.575, -8.534], [-1.53, -2.161, -8.517], [-3.1, -5.48, -8.492], [-6.13, 3.266, -8.494], [-7.684, -2.181, -8.47], [-4.62, 2.148, -8.465], [-6.148, -5.467, -8.483], [-3.064, -1.091, -8.428], [-4.626, -2.145, -8.406], [-6.171, -1.091, -8.394], [-4.612, -7.626, -6.954], [-1.54, -3.251, -6.944], [-3.072, -8.709, -6.948], [-3.072, -4.358, -6.942], [-4.616, -3.283, -6.923], [-6.157, -4.366, -6.938], [-7.696, -3.271, -6.926], [-4.612, 1.092, -6.901], [-3.074, 0.014, -6.91], [-6.16, 0.02, -6.897], [-4.618, -2.177, -5.384], [-6.153, -5.443, -5.39], [-4.616, 2.183, -5.38], [-6.158, -1.091, -5.377], [-1.54, -2.174, -5.394], [-3.074, -5.443, -5.398], [-4.613, -6.531, -5.404], [-3.079, -1.09, -5.385], [-7.694, -2.182, -5.39], [-6.159, 3.267, -5.396], [-3.079, 0.0, -3.848], [-4.618, -3.265, -3.848], [-6.157, -4.354, -3.848], [-4.618, 1.088, -3.848], [0.0, 0.0, -3.848], [-1.539, -3.265, -3.848], [-3.079, -4.354, -3.848], [-1.539, 1.088, -3.848], [-6.157, 0.0, -3.848], [-7.696, -3.265, -3.848], [-4.618, -6.531, -2.309], [-3.079, -1.088, -2.309], [-4.618, -2.177, -2.309], [-6.157, -5.442, -2.309], [-7.696, -2.177, -2.309], [-6.157, 3.265, -2.309], [-1.539, -2.177, -2.309], [-3.079, -5.442, -2.309], [-4.618, 2.177, -2.309], [-6.157, -1.088, -2.309], [-3.079, -4.354, -0.77], [-1.539, 1.088, -0.77], [-3.079, 0.0, -0.77], [-4.618, -3.265, -0.77], [-6.157, 0.0, -0.77], [-7.696, -3.265, -0.77], [0.0, 0.0, -0.77], [-1.539, -3.265, -0.77], [-6.157, -4.354, -0.77], [-4.618, 1.088, -0.77], [-1.539, -2.177, 0.77], [-3.079, -5.442, 0.77], [-4.618, -6.531, 0.77], [-3.079, -1.088, 0.77], [-4.618, 2.177, 0.77], [-6.157, -1.088, 0.77], [-7.696, -2.177, 0.77], [-6.157, 3.265, 0.77], [-4.618, -2.177, 0.77], [-6.157, -5.442, 0.77], [0.0, 0.0, 2.309], [-1.539, -3.265, 2.309], [-3.079, -4.354, 2.309], [-1.539, 1.088, 2.309], [-6.157, -4.354, 2.309], [-4.618, 1.088, 2.309], [-6.157, 0.0, 2.309], [-7.696, -3.265, 2.309], [-3.079, 0.0, 2.309], [-4.618, -3.265, 2.309], [-7.696, -2.177, 3.848], [-6.157, 3.265, 3.848], [-1.539, -2.177, 3.848], [-3.079, -5.442, 3.848], [-4.618, -2.177, 3.848], [-6.157, -5.442, 3.848], [-4.618, 2.177, 3.848], [-6.157, -1.088, 3.848], [-4.618, -6.531, 3.848], [-3.079, -1.088, 3.848], [-6.15, 0.015, 5.371], [-7.696, -3.285, 5.384], [-0.002, -0.012, 5.397], [-1.534, -3.264, 5.366], [-3.074, -0.002, 5.403], [-4.619, -3.252, 5.402], [-6.153, -4.359, 5.399], [-4.612, 1.084, 5.407], [-3.083, -4.334, 5.363], [-1.542, 1.084, 5.384], [-7.705, -2.146, 6.868], [-3.094, -5.446, 6.857], [-6.143, -1.09, 6.889], [-1.542, -2.206, 6.927], [-4.608, -6.536, 6.93], [-6.149, 3.241, 6.942], [-3.053, -1.09, 6.951], [-6.179, -5.481, 6.949], [-4.624, 2.133, 6.988], [-4.611, -2.161, 6.975], [-4.656, -3.351, 8.39], [-1.623, -3.315, 8.397], [-3.147, -4.384, 8.425], [-4.525, -7.561, 8.457], [-6.182, -4.369, 8.451], [-6.396, -0.157, 8.482], [-0.073, -0.099, 8.539], [-2.796, -0.137, 8.568], [-7.67, -2.724, 9.124], [-4.637, 1.11, 9.239], [-1.391, -1.801, 9.982], [-3.901, -6.065, 10.032], [-7.885, -5.093, 10.4], [-5.101, -3.465, 10.54], [-6.354, -0.787, 10.742], [-3.757, -1.172, 11.235], [-2.669, -4.238, 11.662], [-0.989, 0.192, 11.767], [-5.695, 1.508, 11.927], [-5.791, -5.81, 11.908], [-7.378, -2.858, 12.011], [-2.017, -2.067, 13.272], [-4.968, -3.542, 13.433], [-3.506, -6.406, 13.441], [-3.369, 0.687, 13.423], [-8.057, -5.069, 13.546], [-6.73, -0.559, 13.577], [-2.785, -4.212, 14.997], [-7.339, -2.81, 15.04], [-5.762, -5.759, 15.027], [-1.13, 0.02, 15.001], [-5.794, 1.529, 15.057], [-4.348, -1.334, 14.922], [-3.505, -6.476, 16.594], [-8.003, -5.005, 16.594], [-3.399, 0.73, 16.594], [-2.146, -2.048, 16.598], [-6.675, -0.588, 16.594], [-5.032, -3.498, 16.594], [-2.787, -4.216, 18.192], [-7.341, -2.812, 18.147], [-5.76, -5.763, 18.158], [-1.129, 0.018, 18.191], [-5.797, 1.529, 18.13], [-4.352, -1.337, 18.265]]}}, {"contact_face": "(110)", "contact_strains_percent": [-5.8, -5.8], "area_angstrom2": 26.8, "formula": "C24In12Pd12Si24", "electron_barrier_eV": 0.93, "hole_barrier_eV": 1.29, "interface_energy_J_per_m2": 1.63, "k_mesh": [6, 6, 1], "largest_force_eV_per_angstrom": 0.068, "relaxation_settled": true, "thickest_mixed_layer_angstrom": 0.0, "contact_atoms": 24, "contact_atoms_over_3.6_angstrom_from_the_semiconductors": 16, "structure_from_the_learned_potential": {"lattice_angstrom": [[3.079, 4.354, 0.0], [-3.079, 4.354, 0.0], [-1.531, -0.009, 33.954]], "species": ["In", "In", "Pd", "Pd", "Pd", "Pd", "In", "In", "Si", "Si", "C", "C", "C", "C", "Si", "Si", "Si", "C", "Si", "C", "Si", "C", "Si", "C", "Si", "C", "Si", "C", "Si", "C", "Si", "C", "Si", "C", "Si", "C", "Si", "C", "Si", "C", "Si", "C", "Si", "C", "Si", "C", "Si", "C", "Si", "Si", "C", "C", "C", "C", "Si", "Si", "In", "In", "Pd", "Pd", "Pd", "Pd", "In", "In", "Pd", "Pd", "In", "In", "Pd", "Pd", "In", "In"], "cartesian_positions_angstrom": [[0.0, 1.846, -13.393], [0.0, 6.199, -13.394], [1.539, 4.017, -12.872], [-1.54, 4.017, -12.872], [-1.539, 6.242, -10.942], [1.54, 6.242, -10.942], [0.0, 4.15, -10.416], [0.0, 8.504, -10.416], [1.54, 2.225, -8.454], [-1.539, 2.225, -8.454], [0.0, 3.236, -8.381], [0.0, 7.589, -8.38], [-1.539, 5.431, -6.949], [1.538, 5.431, -6.949], [0.0, 4.358, -6.926], [0.0, 0.005, -6.925], [-1.539, 6.534, -5.395], [0.0, 7.62, -5.382], [-1.539, 2.18, -5.395], [0.0, 3.267, -5.382], [-3.079, 4.354, -3.848], [-1.539, 5.442, -3.848], [0.0, 4.354, -3.848], [1.539, 5.442, -3.848], [-1.539, 6.531, -2.309], [0.0, 7.619, -2.309], [-1.539, 2.177, -2.309], [0.0, 3.265, -2.309], [-3.079, 4.354, -0.77], [-1.539, 5.442, -0.77], [0.0, 4.354, -0.77], [1.539, 5.442, -0.77], [-1.539, 6.531, 0.77], [0.0, 7.619, 0.77], [-1.539, 2.177, 0.77], [0.0, 3.265, 0.77], [-3.079, 4.354, 2.309], [-1.539, 5.442, 2.309], [0.0, 4.354, 2.309], [1.539, 5.442, 2.309], [-1.539, 6.531, 3.848], [0.0, 7.619, 3.848], [-1.539, 2.177, 3.848], [0.0, 3.265, 3.848], [-3.079, 4.356, 5.396], [-1.539, 5.442, 5.381], [0.001, 4.356, 5.396], [1.54, 5.444, 5.381], [1.539, 2.18, 6.926], [-1.539, 2.18, 6.927], [-0.0, 7.606, 6.948], [-0.0, 3.253, 6.948], [-1.539, 5.409, 8.38], [1.54, 5.409, 8.381], [0.001, 0.044, 8.455], [0.001, 4.397, 8.455], [-1.536, 6.327, 10.414], [1.543, 6.327, 10.414], [0.002, 4.065, 10.944], [0.002, 8.419, 10.944], [0.005, 6.188, 12.872], [0.005, 1.834, 12.872], [1.544, 4.016, 13.389], [-1.534, 4.016, 13.389], [0.004, 4.03, 15.974], [0.004, 8.384, 15.974], [1.543, 6.204, 15.543], [-1.536, 6.204, 15.543], [0.007, 1.852, 17.978], [0.007, 6.206, 17.978], [1.545, 4.026, 18.407], [-1.533, 4.026, 18.407]]}, "structure_relaxed_in_r2scan": {"lattice_angstrom": [[3.079, 4.354, 0.0], [-3.079, 4.354, 0.0], [-1.535, -0.019, 34.092]], "species": ["In", "In", "Pd", "Pd", "Pd", "Pd", "In", "In", "Si", "Si", "C", "C", "C", "C", "Si", "Si", "Si", "C", "Si", "C", "Si", "C", "Si", "C", "Si", "C", "Si", "C", "Si", "C", "Si", "C", "Si", "C", "Si", "C", "Si", "C", "Si", "C", "Si", "C", "Si", "C", "Si", "C", "Si", "C", "Si", "Si", "C", "C", "C", "C", "Si", "Si", "In", "In", "Pd", "Pd", "Pd", "Pd", "In", "In", "Pd", "Pd", "In", "In", "Pd", "Pd", "In", "In"], "cartesian_positions_angstrom": [[0.0, 1.86, -13.447], [0.0, 6.214, -13.447], [1.539, 4.026, -12.844], [-1.539, 4.026, -12.844], [-1.54, 6.266, -10.971], [1.539, 6.266, -10.971], [-0.0, 4.188, -10.361], [-0.0, 8.542, -10.361], [1.539, 2.218, -8.457], [-1.54, 2.218, -8.456], [-0.0, 3.226, -8.371], [-0.0, 7.58, -8.371], [-1.539, 5.426, -6.946], [1.539, 5.426, -6.945], [-0.0, 4.355, -6.912], [-0.0, 0.002, -6.911], [-1.54, 6.533, -5.394], [-0.001, 7.616, -5.377], [-1.54, 2.18, -5.394], [-0.0, 3.263, -5.377], [-3.079, 4.354, -3.848], [-1.539, 5.442, -3.848], [0.0, 4.354, -3.848], [1.539, 5.442, -3.848], [-1.539, 6.531, -2.309], [0.0, 7.619, -2.309], [-1.539, 2.177, -2.309], [0.0, 3.265, -2.309], [-3.079, 4.354, -0.77], [-1.539, 5.442, -0.77], [0.0, 4.354, -0.77], [1.539, 5.442, -0.77], [-1.539, 6.531, 0.77], [0.0, 7.619, 0.77], [-1.539, 2.177, 0.77], [0.0, 3.265, 0.77], [-3.079, 4.354, 2.309], [-1.539, 5.442, 2.309], [0.0, 4.354, 2.309], [1.539, 5.442, 2.309], [-1.539, 6.531, 3.848], [0.0, 7.619, 3.848], [-1.539, 2.177, 3.848], [0.0, 3.265, 3.848], [-3.078, 4.356, 5.393], [-1.539, 5.438, 5.375], [-0.0, 4.356, 5.393], [1.539, 5.438, 5.375], [1.54, 2.178, 6.908], [-1.539, 2.177, 6.908], [0.001, 7.601, 6.942], [0.0, 3.247, 6.942], [-1.538, 5.402, 8.366], [1.54, 5.402, 8.366], [0.001, 0.04, 8.45], [0.001, 4.394, 8.45], [-1.537, 6.364, 10.354], [1.541, 6.364, 10.354], [0.002, 4.088, 10.96], [0.002, 8.441, 10.96], [0.003, 6.198, 12.832], [0.003, 1.844, 12.832], [1.542, 4.03, 13.421], [-1.536, 4.03, 13.421], [0.004, 4.044, 15.986], [0.004, 8.398, 15.986], [1.544, 6.219, 15.596], [-1.535, 6.219, 15.596], [0.006, 1.864, 18.062], [0.006, 6.218, 18.062], [1.544, 4.038, 18.456], [-1.534, 4.038, 18.456]]}}], "notes_on_the_results": {"notes": ["the search could add or remove atoms at the chemical potentials given, as if from a reservoir, and the interface energy includes what that gained; had the two crystals been their only source, with pure elements left over, the same cells would give 2.18 J/m², or less if those elements reacted in turn"]}, "run_times": ["structure search with the learned potential PET-MAD, 3 runs (72 to 182 atoms): 260 to 991 s each on 16 vCPUs (AMD EPYC, Intel Xeon).", "r²SCAN relaxation in our DFT code, 2 runs (72 to 182 atoms): 116 to 407 s each on 16 vCPUs (Intel Xeon).", "r²SCAN single point in our DFT code (182 atoms): 1,312 s on 16 vCPUs (Intel Xeon).", "r²SCAN single point in our DFT code (72 atoms): 76 s on 16 vCPUs (Intel Xeon)."]}